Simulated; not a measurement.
{"formula": "CoTaWO6", "space_group": "P4_2nm", "property": "magnetic ordering temperature, exchange couplings and magnons", "method": {"name": "r²SCAN linear response, with a classical Monte Carlo", "program": "The DFT code and UppASD 6.0.2"}, "notes": ["The spins are turned slightly, with all the electrons free to relax, and the energy is mapped on E = −Σ J e·e over pairs of unit vectors, so a positive J favours parallel spins.", "The magnons are from linear spin-wave theory without anisotropy.", "The response leaves out the U with which the crystal was relaxed.", "The Curie–Weiss temperature is much rougher than an ordering temperature, and can have the wrong sign where couplings compete.", "A coupling's neighbours are the number of such pairs that an atom of its first site has, on average.", "The values leave out spin–orbit coupling.", "The remaining notes are on the crystal's structure and ground state.", "The gap in r²SCAN+U may be too narrow, but a U on Mo or W can also open a gap in a crystal that is really a metal.", "The magnetic orders were compared without spin–orbit coupling, which is strong on W, and can change which is lowest.", "r²SCAN+U can choose the wrong magnetic order, or give one to a crystal that really has none."], "caution": "Some of these results are doubtful; see the notes after them.", "structure": {"cell": {"a": 4.673, "c": 9.316}, "sites": [["Co", "2a", 0, 0, 0], ["Ta", "2a", 0, 0, 0.3369], ["W", "2a", 0, 0, 0.6662], ["O", "4c", 0.1923, 0.1923, 0.4979], ["O", "4c", 0.204, 0.204, 0.8247], ["O", "4c", 0.2109, 0.2109, 0.1763]], "relaxed_in": "r²SCAN+U (U = 2.3 eV on Co and 3 eV on W)", "starting_structure": "a calculated one from the Alexandria database"}, "values": {"neel_temperature_K": 94, "mean_field_temperature_K": 201, "curie_weiss_temperature_K": -80, "model_keeps_the_order": true, "magnon_bandwidth_meV": 126, "fastest_magnon_speed_km_per_s": 10, "slowest_magnon_speed_km_per_s": 4.8, "mean_spins_with_what_they_induce_μB": {"Co": 2.88, "W": 0.88}, "chief_couplings": [{"pair": "Co–W", "distance_Å": 3.11, "neighbours": 1, "spins": "parallel", "J_meV": 2.8}, {"pair": "Co–W", "distance_Å": 3.65, "neighbours": 2, "spins": "opposed", "J_meV": -21.8}, {"pair": "Co–W", "distance_Å": 3.65, "neighbours": 2, "spins": "parallel", "J_meV": 2.2}, {"pair": "Co–W", "distance_Å": 5.61, "neighbours": 4, "spins": "opposed", "J_meV": -0.28}, {"pair": "W–W", "distance_Å": 4.67, "neighbours": 4, "spins": "opposed", "J_meV": 0.49}, {"pair": "W–W", "distance_Å": 5.71, "neighbours": 8, "spins": "half opposed", "J_meV": 0.44}, {"pair": "W–W", "distance_Å": 6.61, "neighbours": 2, "spins": "parallel", "J_meV": 1.6}, {"pair": "W–W", "distance_Å": 6.61, "neighbours": 2, "spins": "parallel", "J_meV": 0.0}]}, "ground_state": {"method": "r²SCAN+U", "program": "dft", "energy_above_hull_meV_per_atom": 15, "magnetic_order": "antiferromagnetic"}, "notes_on_the_results": {"notes": ["In this calculation it is an insulator, with a gap of 0.45 eV. That is judged on a k-mesh, between whose points so narrow a gap may close.", "All of one atom's couplings add up to: Co +52.0, W +52.1 meV. In such a sum each counts as positive where it favours this order. The model fades them out between 7 and 14 Å, and each sum is of the faded ones, though the chief couplings are given whole. In the model, parallel spins lie 43 meV per spin above this order, with the structure held.", "In the model this order is stable against every small turn, so no spiral, canting or other order lies lower.", "The response is on a k-mesh of 75 points, with a smearing of 0.05 eV.", "Moments on 4d and 5d elements, here W, often shrink when they're turned far, which this model leaves out.", "With the same couplings, quantum spins that all had one S would have mean-field and Curie–Weiss temperatures (S + 1)/S times as large as these classical ones. But the model's moments differ in size, and if the real spins do too, no such factor holds.", "The remaining notes are on the crystal's structure and ground state.", "The lowest calculated mixture of competing phases rests on the fitted energy of Co, with which that metal's compounds are usually off by 0.1 eV for each of its atoms, and seldom by over 0.3. Alloys and other metal-rich compounds of Co are left out in r²SCAN+U, and one of them might lower the mixture."]}, "run_times": {"this_property": ["r²SCAN single point (36 atoms, 32 k-points, spin-polarised, light settings): 65 s on 4 vCPUs (AMD EPYC).", "r²SCAN single point with exchange couplings (36 atoms, 75 k-points, spin-polarised): 33 min on 16 vCPUs (Intel Xeon).", "UppASD, classical Heisenberg Monte Carlo temperature scan with the model's ground state and spin waves (8 spins and 900 couplings per cell, supercells of some thousands of spins): 3.2 min on 2 vCPUs (AMD EPYC).", "Together these used 9.0 vCPU-hours."]}}